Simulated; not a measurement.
{"formula": "Ni3Pt", "space_group": "P4/mmm", "property": "surface energy and work function", "of": {"face": "(1 0 0)", "terminations": ["NiPt, with 2 Ni at 1.31 Å beneath it as cut", "2 Ni, with NiPt at 1.31 Å beneath it as cut"]}, "method": {"name": "r²SCAN on a slab", "program": "dft", "known_error": "In our r²SCAN tests on four faces of Fe and Ni, work functions were 0.25 to 1.0 eV too low, and Fe's mean surface energy matched measurement; other magnets' are untested."}, "notes": ["The slab was started in the crystal's magnetic order, and no other was tried at the face.", "The surface stress is rough: in our test on one face of a metal, it went from 0.8 to 1.9 N/m with the mesh and the thickness.", "The moments are sizes, for each element's outermost atoms, however deep those lie. Each is within a sphere whose radius is about 0.4 of its atom's shortest bond, so a change in that bond at the face changes the value by that alone.", "The cut breaks 38.6 Ni–Ni (2.45 to 2.63 Å), 22.1 Ni–Pt (2.62 Å) and 5.5 Pt–Pt (2.63 Å) bonds per nm², for the two new faces together.", "The slab's two sides differ, so its energy and stress are their means, and any pair of numbers is in the order of the terminations.", "The slab is bare and stoichiometric. A learned potential (PET-OMat) chose its cut and starting positions, from which r²SCAN relaxed it, with its middle held. A reconstruction may have been missed, and no other thickness was tried.", "The values leave out spin–orbit coupling.", "The remaining notes are on the crystal's structure and ground state.", "r²SCAN can give a metal moments that are too large, or that the real one lacks, and can choose the wrong order."], "values": {"mean_surface_energy_J_per_m2": 2.19, "work_function_eV": [4.54, 4.26], "mean_tensile_surface_stress_averaged_over_directions_N_per_m": 1.1, "outer_atoms_move_out_from_slab_middle_A": [{"Ni": -0.18, "Pt": 0.01}, {"Ni": -0.18}], "moment_within_spheres_of_topmost_atoms_μB": [{"Ni": 1.02}, {"Ni": 1.04}], "their_moment_within_spheres_in_the_crystal_μB": [{"Ni": 0.88}, {"Ni": 0.83}]}, "structure": {"cell": {"a": 2.628, "c": 6.896}, "sites": [["Ni", "1a", 0, 0, 0], ["Ni", "2h", 0.5, 0.5, 0.2318], ["Pt", "1b", 0, 0, 0.5]], "relaxed_in": "r²SCAN", "starting_structure": "a calculated one from the Alexandria database", "slab": {"atoms": 16, "thickness_A": 10.5, "surface_cell": {"a": 2.63, "b": 6.9, "gamma": 90.0}}}, "ground_state": {"method": "r²SCAN", "program": "dft", "energy_above_hull_meV_per_atom": 69, "magnetic_order": "ferromagnetic"}, "notes_on_the_results": {"notes": ["Another cut of this face gives 2.14 J/m².", "The remaining notes are on the crystal's structure and ground state.", "The crystal lies 69 meV per atom above another structure of this formula, one from the Materials Project in space group Pm-3m."]}, "run_times": {"this_property": ["The learned potential PET-OMat, first guess at the structure, which DFT may not use (4 atoms): 6 s on 4 vCPUs (AMD EPYC).", "The learned potential PET-OMat, screening and relaxations of candidate slabs, 3 runs (at most 96 atoms): from 20 s (1 face) to 2.5 min (14 faces) on 16 vCPUs, summing to 3.2 min.", "r²SCAN relaxation in a fixed cell, 4 runs (spin-polarised, cell with vacuum): from 21 s (8 atoms, 196 k-points, 4 steps) to 2.5 min (32 atoms, 42 k-points, 5 steps) on 16 vCPUs, summing to 5.5 min.", "r²SCAN single point, 4 runs (spin-polarised): from 17 s (8 atoms, 2,100 k-points) to 4.5 min (32 atoms, 84 k-points, cell with vacuum) on 16 vCPUs, summing to 8.3 min.", "r²SCAN single point, 4 runs (spin-polarised): from 36 s (4 atoms, 4,410 k-points) to 3.1 min (4 atoms, 4,704 k-points) on 4 vCPUs (Intel Xeon), summing to 7.7 min.", "Together these used 5.1 vCPU-hours.", "These runs were for 4 cuts of its faces together."]}}